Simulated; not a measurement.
{"formula": "YSc3Mg3", "space_group": "P6_3/m", "property": "orbital make-up of the electronic states", "method": {"name": "r²SCAN, with Löwdin's projections of the states", "program": "our DFT code", "known_error": "In our tests on 61 crystals, our DFT code and VASP agreed within 0.05 eV on a centre and 1 point on a share nine times in ten, but another choice of orbitals often changes a share by 10 to 60% of itself, and typically moves a centre by 0.1 eV, or by 0.3 for an early metal's d and 0.7 for a metal's p."}, "notes": ["Our DFT code projects the states on free atoms' orbitals, made orthogonal by Löwdin's method, and our own script averages over energy, so counts and shares are approximate.", "A shell's centre is the mean energy of the middle 80% of its filled states, over all its element's atoms, and its marks are the means around their 10% and 90% points. Its count includes its share of the bonds, so a formally empty shell has one too.", "Energies are from the Fermi level, and states are counted down to −17 eV. A shell may have gaps between its marks, so its centre is a mean and needn't be a level. Weight in a distant band can pull a mark far out, and the centre too.", "Densities of states are of both spins, and are converged to about 5%, except beside narrow peaks and in dips. Those at the Fermi level are averaged over about 0.1 eV, so beside a steep edge they take in its tail.", "The rest of the states lies in shells that aren't named, such as most elements' outer s, or in no orbital, as between the atoms. Most metals' empty p shells aren't projected on, so their neighbours' counts and shares take in part of that weight.", "The d shells of Y and Sc are wide enough to take in part of the neighbours' states, so their weight in the filled states and at the Fermi level can be too high.", "The remaining notes are on the crystal's structure and ground state.", "r²SCAN can give a metal moments that are too large, or that the real one lacks, and can choose the wrong order."], "caution": "The crystal's structure or ground state is in some doubt; see the notes after the results.", "structure": {"cell": {"a": 8.77, "c": 5.29}, "sites": [["Y", "2c", "1/3", "2/3", 0.25], ["Sc", "6h", 0.0262, 0.2273, 0.25], ["Mg", "6h", 0.471, 0.3827, 0.25]], "relaxed_in": "r²SCAN", "starting_structure": "a calculated one from the Alexandria database"}, "values": {"filled_shells": {"Y 4d": {"electrons_per_atom": 2.7, "centre_eV": -1.16, "lower_mark_eV": -3.0, "upper_mark_eV": -0.2}, "Sc 3d": {"electrons_per_atom": 1.9, "centre_eV": -0.88, "lower_mark_eV": -2.2, "upper_mark_eV": -0.2}}, "states_at_the_fermi_level_per_eV_per_atom": 0.84, "mean_states_per_eV_per_atom_in_ranges_from_the_fermi_level": {"−1.5 to 0 eV": 0.88, "−0.3 to 0 eV": 0.88, "0 to 0.3 eV": 1.1, "0 to 1.5 eV": 1.05}, "shares_at_the_fermi_level_percent": {"Sc 3d": 56, "Y 4d": 21, "the rest": 23}, "states_at_the_fermi_level_per_eV_per_atom_of_its_element": {"Y 4d": 1.22, "Sc 3d": 1.1}}, "ground_state": {"method": "r²SCAN", "program": "our DFT code", "energy_above_hull_meV_per_atom": 64, "magnetic_order": "antiferromagnetic", "kind_of_order_is_decided_in_this_method": false}, "notes_on_the_results": {"notes": ["Within 1.5 eV of the Fermi level the density of states, per eV and atom and averaged over about 0.1 eV, is highest (1.27) at −0.40 eV. Within 1.5 eV of the Fermi level it is lowest (0.57) at the lower end of that range.", "The remaining notes are on the crystal's structure and ground state.", "The magnetic order is undecided, since the lowest states are too close to rank with confidence.", "In its magnetic order, a distortion shifts atoms by up to 0.02 Å, which is averaged out in the structure that is given."]}, "run_times": {"this_property": ["Our DFT code, r²SCAN single point with density of states (28 atoms, 100 k-points, 567-point k-mesh for the density of states, spin-polarised): 5.2 min on 16 vCPUs (AMD EPYC)."]}}